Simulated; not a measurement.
{"formula": "Sc6TeO12", "space_group": "R-3", "property": "band gap", "method": {"name": "HSE06, without phonons or spin–orbit coupling, but for the values that name the coupling", "program": "dft"}, "notes": ["The change that spin–orbit coupling makes to the gap is from HSE06 made self-consistent with it."], "values": {"band_gap_eV": 5.41, "gap_type": "direct", "valence_top_at": "Γ", "conduction_bottom_at": "Γ", "least_direct_gap_eV": 5.41, "band_gap_with_spin_orbit_eV": 5.41, "least_direct_gap_with_spin_orbit_eV": 5.41}, "structure": {"cell": {"a": 9.253, "c": 8.736}, "sites": [["Sc", "18f", 0.0341, 0.249, 0.64], ["Te", "3a", 0, 0, 0], ["O", "18f", 0.0252, 0.2182, 0.3959], ["O", "18f", 0.0286, 0.1881, 0.8821]], "relaxed_in": "r²SCAN", "starting_structure": "a calculated one from the Materials Cloud three-dimensional crystals database, as copied in the data set Massive Atomic Diversity"}, "ground_state": {"method": "r²SCAN", "program": "dft", "energy_above_hull_meV_per_atom": 0, "band_gap_eV": 4.31, "band_gap_with_spin_orbit_eV": 4.32, "magnetic_order": "none"}, "notes_on_the_results": {"on_the_method": {"known_error": "In our tests on crystals other than halides to which it gave 4 to 6 eV, HSE06 missed 14 measured band gaps by 0.4 eV on average, nearly always too narrow, and 28 edges of absorption by as much, either way."}}, "run_times": {"this_property": ["HSE06 single point with band energies (19 atoms, 3×3×3 k-mesh, bands at 5 k-points): 77 s on 16 vCPUs (Intel Xeon).", "HSE06 single point (19 atoms, 3×3×3 k-mesh): 13 s on 16 vCPUs (AMD EPYC).", "HSE06+SOC single point (19 atoms, 3×3×3 k-mesh): 2.2 min on 16 vCPUs (AMD EPYC).", "Together these used 59 vCPU-minutes."]}}